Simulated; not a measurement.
{"formula": "Ba2Bi", "space_group": "P4/nmm", "property": "orbital make-up of the electronic states", "method": {"name": "r²SCAN+rVV10, with Löwdin's projections of the states", "program": "our DFT code", "known_error": "In our tests on 61 crystals, our DFT code and VASP agreed within 0.05 eV on a centre and 1 point on a share nine times in ten, but another choice of orbitals often changes a share by 10 to 60% of itself, and typically moves a centre by 0.1 eV, or by 0.3 for an early metal's d and 0.7 for a metal's p."}, "notes": ["Our DFT code projects the states on free atoms' orbitals, made orthogonal by Löwdin's method, and our own script averages over energy, so counts and shares are approximate.", "A shell's centre is the mean energy of the middle 80% of its filled states, over all its element's atoms, and its marks are the means around their 10% and 90% points. Its count includes its share of the bonds, so a formally empty shell has one too.", "Energies are from the valence-band top, and states are counted down to −17 eV. A shell may have gaps between its marks, so its centre is a mean and needn't be a level. Weight in a distant band can pull a mark far out, and the centre too.", "The shares of the highest filled and the lowest empty state are means over any states that are degenerate with them. Those within 0.3 eV can differ, since a flatter band nearby can outweigh that state.", "The rest of the states lies in shells that aren't named, such as most elements' outer s, or in no orbital, as between the atoms. Most metals' empty p shells aren't projected on, so their neighbours' counts and shares take in part of that weight.", "The empty d shell of Ba is projected on for the shares, and not for the counts.", "The d shell of Ba is wide enough to take in part of the neighbours' states, so its weight in the filled states can be too high.", "These states are calculated without spin–orbit coupling, which would split Ba 5p and Bi 6p.", "The remaining notes are on the crystal's structure and ground state.", "Without spin–orbit coupling, the gap in r²SCAN+rVV10 of a compound of Pb, Bi or Po can be far wider than the real one, as it is in PbTe and Bi₂Te₃.", "r²SCAN+rVV10 can choose the wrong magnetic order, or give one to a crystal that really has none."], "values": {"filled_shells": {"Ba 5p": {"electrons_per_atom": 6.0, "centre_eV": -14.29, "lower_mark_eV": -14.7, "upper_mark_eV": -13.9}, "Bi 6s": {"electrons_per_atom": 1.9, "centre_eV": -10.14, "lower_mark_eV": -10.3, "upper_mark_eV": -10.1}, "Bi 6p": {"electrons_per_atom": 4.9, "centre_eV": -1.69, "lower_mark_eV": -2.4, "upper_mark_eV": -1.1}}, "shares_within_0.3_eV_of_the_valence_band_top_percent": {"Ba 5d": 66, "Bi 6p": 14, "Bi 6s": 1, "the rest": 19}, "shares_within_0.3_eV_of_the_conduction_band_bottom_percent": {"Ba 5d": 86, "Bi 6p": 6, "Bi 6s": 1, "the rest": 7}, "shares_of_the_highest_filled_state_percent": {"Ba 5d": 48, "Bi 6p": 32, "Bi 6s": 2, "the rest": 19}, "shares_of_the_lowest_empty_state_percent": {"Ba 5d": 97, "the rest": 3}}, "structure": {"origin_choice": 2, "cell": {"a": 5.223, "c": 9.717}, "sites": [["Ba", "2a", 0.75, 0.25, 0], ["Ba", "2c", 0.25, 0.25, 0.3588], ["Bi", "2c", 0.25, 0.25, 0.7295]], "relaxed_in": "r²SCAN+rVV10", "starting_structure": "a calculated one from the Alexandria database"}, "ground_state": {"method": "r²SCAN+rVV10", "program": "our DFT code", "energy_above_hull_meV_per_atom": 25, "magnetic_order": "antiferromagnetic"}, "notes_on_the_results": {"notes": ["The highest energy at which Ba 5p holds most of the states is −13.60 eV, and the next band begins 3.15 eV above that."]}, "run_times": {"this_property": ["Our DFT code, r²SCAN+rVV10 single point with density of states, 2 runs (12 atoms, 108 k-points, 363-point k-mesh for the density of states, spin-polarised): 32 to 72 s each on 16 vCPUs.", "Of these, the runs added for the analysis of the shells (methods run: r²SCAN+rVV10) used 8.5 vCPU-minutes.", "Of these, the runs added for the analysis of the band edges (methods run: r²SCAN+rVV10) used 19 vCPU-minutes.", "A calculation may also rest on runs that weren't added for it."]}}